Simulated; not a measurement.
{"material": "amorphous SiO₂/largely crystalline HfO₂ with an oxide layer of 50% La and 50% Pr", "family": "dipole layers between amorphous silica and largely crystalline hafnia", "design": {"dopant": "Pr", "codopant": "La", "share": 50}, "added_cations_1e14_per_cm2": {"La": 3.63, "Pr": 3.63}, "method": "Learned potentials made this structure. NEP89 quenched the two films, and PET-MAD relaxed them, and then, with every mass set to 25 u, melted the middle of the stack at 5000 K, held it at 3200 K for 4.5 ps, cooled it to 1400 K in 9 ps and then to 100 K, and relaxed it. r²SCAN in our DFT code at 500 eV (PAW, Γ point, dipole correction) then relaxed it for up to 12 steps, towards 0.12 eV/Å. Atoms tagged 0 stayed where the potentials put them, and those tagged 2 moved as one body. The undoped stacks' and crystalline oxides' values were calculated beforehand in our DFT code, with the same PAW files. A threshold shift is the vacuum step of a blank, which is the same stack with a layer of HfO₂, less this stack's. The learned potential is poor for open 4f shells, so it melted La in place of Pr, and only the DFT relaxation tells the two apart. There Pr is trivalent, with its 4f electrons held in the core, so their levels are left out of the gap.", "check_against_measurements": {"summary": "This method missed its check against measured shifts twice. At first, against the stack with no layer, only three of La, Al, Y, Mg and Sc had the right sign, where four were asked. The blank was brought in after that, and Ti, Ta, Sr and three lanthanides were tried, the last with Y standing in for them in the melt. Differences between layers were then 0.32 V off (root mean square), where 0.25 was allowed and predicting no change gives 0.44. Against the blank, ten of the 11 shifts were too negative, and two of the three measured as positive weren't reproduced. The most negative shift was about twice the largest reported for it, and for the four new elements with negative measured shifts, differences were no better than predicting none. So the check supports a large change's direction, and not its size. Most measured doses are unknown, and two values are inferred from abstracts. The other elements, and the gap, thickness and energy, are unchecked.", "properties": {"threshold shift": {"bar": "missed, with differences between layers 0.32 V off, where 0.25 was allowed and predicting no change gives 0.44, and two of three measured positive shifts not reproduced", "least_change_taken_as_resolved": "0.75 V"}}}, "limits": "There is no silicon channel, gate metal or fixed charge, and the layer was put at the interface by hand. The potentials have no explicit long-range electrostatics. PET-MAD's energies favour large dipoles more than r²SCAN's do, so it probably exaggerates differences between layers. The slab's free faces can set its gap. The melt's height is fixed by an assumed volume for each oxide, which the added thickness mostly repeats.", "caution": "Some of these results are doubtful; see the notes after them.", "zero_of_the_shifts": "The blank only adds HfO₂ to HfO₂, which should shift nothing, yet its vacuum step lies 0.26 ± 0.05 V from that of the stack with no layer, for an unknown cause. So the zero of these shifts is unsure by about that much, and those from the blank were mostly more negative than the measured ones.", "cells": 126, "threshold_shift_V": {"mean": -0.665, "standard_error": 0.074}, "added_thickness_angstrom": {"mean": 2.898, "standard_error": 0.023}, "slab_gap_r2SCAN_plus_HSE06_opening_eV": {"mean": 4.94, "standard_error": 0.038}, "energy_per_cation_from_crystalline_oxide_eV": {"mean": -0.491, "standard_error": 0.025}, "single_cells_shifts_V": [-0.8, 0.39, -1.27, -0.84, -1.74, 0.04, -1.18, -1.11, 0.04, -2.09, -0.69, -2.67, -1.15, -1.47, -0.83, -1.16, -1.95, -1.59, 0.73, -0.54, -0.68, -1.21, -0.56, 0.29, -0.04, 0.34, -0.46, 0.42, 0.01, -0.86, 0.4, -1.14, 0.19, 0.07, -0.21, -0.26, 0.61, -0.77, -1.4, -1.38, -0.35, -0.77, -1.37, -0.59, 0.26, -0.3, -0.59, -0.76, -0.49, -0.4, -1.77, -0.72, -0.51, 0.22, -2.2, -1.55, -0.36, -1.53, 0.08, -1.48, 0.24, -1.3, -0.8, -0.96, 0.31, -0.66, -3.11, -0.56, -0.96, 0.96, 0.9, -1.33, 0.72, -1.28, -0.85, -1.29, -1.03, -1.27, -1.76, -0.18, 0.3, -0.94, -1.32, -1.62, -1.01, -0.7, -1.52, -0.6, -1.22, -0.83, 0.33, 0.65, -0.51, -1.07, -0.77, -1.06, -0.56, -0.9, -1.57, -3.2, 1.51, -0.4, -0.81, -0.45, -0.03, 0.04, -1.56, -1.84, -0.57, -0.43, -0.83, -0.45, -0.22, 0.41, 1.43, -0.92, -0.44, -0.09, -0.1, -0.61, -0.29, -1.89, -0.22, 0.18, 0.33, -1.49], "report": "Means over 126 cells, each ± its standard error. Of its oxygens, 45% also bind Si and 56% Hf. Its depths have a standard deviation of 2.1 Å.\nPr: effective coordination number 5.5, with Pr–O bonds of 2.42 Å. Of its oxygens, 48% also bind Si and 54% Hf. Its depths have a standard deviation of 2.2 Å.\nAgainst the stack with no layer, Si–O–Si bridges change by −2.7 ± 0.2 a cell, and oxygens on just one Si by +5.5 ± 0.4. Against the blank, whose HfO₂ itself opens about two bridges, they change by −0.7 ± 0.2 and +1.4 ± 0.3.\nThickness added to the stack with no layer: +2.90 ± 0.02 Å. The melt was held 2.98 Å taller, by an assumed 41.0 Å³ for each added cation with its oxygen, so this thickness mostly repeats an input.\nGap of the whole slab: 4.94 ± 0.04 eV, against 5.09 in the blank. It is r²SCAN's mean of 3.94 eV, plus the 1.00 eV that HSE06 adds in 4 of the cells.\nIn r²SCAN the highest filled state lies 94% on O, with 29% in the two unmelted outer layers. In r²SCAN the lowest empty state lies 46% on O, 29% on Hf, 11% on La, 7% on Pr, 6% on Si, with 44% in the two unmelted outer layers. A state's shares are as our DFT code divides it among the atoms, and another division would give other shares.\nEnergy to take in a cation from La₂O₃ (space group 164, relaxed in r²SCAN in VASP) and Pr₂O₃ (space group 206, relaxed in r²SCAN in VASP): −0.49 ± 0.03 eV. It includes what the fast quench leaves in the glass.\nThe learned potential is poor for open 4f shells, so it melted La in place of Pr, and only the DFT relaxation tells the two apart. There Pr is trivalent, with its 4f electrons held in the core, so their levels are left out of the gap.\nr²SCAN's root mean square force on the melted atoms was 0.22 eV/Å before it relaxed them. The largest force left in a cell has a median of 0.10 eV/Å, and is at most 3.31.", "notes_on_the_results": {"known_limit": "Where our DFT code holds a lanthanide's 4f shell in the core, it uses pslibrary's PAW files with an added f projector. That projector was set by agreement with VASP, so a repeat in VASP isn't wholly independent. "}, "run_times": ["melt and quench of 2 cells with the learned potential PET-MAD, 64 runs (164 atoms): 2,612 to 6,873 s each on 4 vCPUs (AMD EPYC, Intel Xeon).", "r²SCAN relaxation in our DFT code, 126 runs (164 atoms): 172 to 1,145 s each on 16 vCPUs (AMD EPYC, Intel Xeon).", "HSE06 single point in our DFT code, 4 runs (164 atoms): 485 to 807 s each on 16 vCPUs (AMD EPYC, Intel Xeon)."]}